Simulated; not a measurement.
{"series": "A molecule parts over two of the surface's atoms (the etchant: HX; the proton's relay: none; the surface: bare ZrN(100); the earlier steps: 1 × HX on one N; the atoms to which its halves are drawn: Zr and NH)", "what_changes": "the halogen X", "about": "These values are gathered from the members' own records, and the series may have further members that aren't given here. A pair of members is compared in the methods that have both. The methods disagree on it if two put it in opposite orders, each by more than any stated margin, and it's otherwise too close to tell if one is within that margin. Signs are counted likewise. A percentage is null where the mean size is within the margin. Agreement between methods doesn't show that they're right.", "quantities": [{"quantity": "the barrier from the lowest earlier minimum on the surface to the saddle, in eV", "methods_and_checks": ["Plane-wave PAW DFT on slabs in the DFT code, with no zero-point terms. A learned potential proposed the structures, r²SCAN+rVV10 converged them, and any other method is a single point on those. This sort of step hasn't been checked against measurements. Where 17 saddles from the same search were set against experiments, mostly for small molecules on silicon and metals, r²SCAN+rVV10's energy from the gas was off by 0.38 eV on average (70% of their mean size), and too low in 16. In a related check of 14 measured bonds of H, O, Cl and I atoms to metals, r²SCAN+rVV10 overbound by a mean 12% (28% in the four with a halogen), where RPBE erred by 5%. RPBE has no dispersion term, so can put a state that dispersion binds, as it does a large adsorbed molecule, far too high. The methods' agreement is therefore also counted without it."], "members": [{"member": "F", "note": "Its own record lists a doubt.", "r²SCAN+rVV10": 0.94, "rev-vdW-DF2": 0.94, "RPBE": 0.66}, {"member": "Cl", "r²SCAN+rVV10": 0.75, "rev-vdW-DF2": 0.73, "RPBE": 0.67}, {"member": "Br", "r²SCAN+rVV10": 0.69, "rev-vdW-DF2": 0.68, "RPBE": 0.65}], "agreement": {"margin": 0.03, "all methods but RPBE": {"on_each_member's_sign": {"agree": 3, "disagree": 0}, "on_each_pair's_order": {"agree": 3, "disagree": 0}}, "all methods": {"on_each_member's_sign": {"agree": 3, "disagree": 0}, "on_each_pair's_order": {"agree": 0, "disagree": 0, "too_close_to_tell": 3}}, "rev-vdW-DF2 against r²SCAN+rVV10": {"on_each_member's_sign": {"agree": 3, "disagree": 0}, "on_each_pair's_order": {"agree": 3, "disagree": 0}, "mean_difference": -0.01, "mean_absolute_difference_as_percent_of_the_mean_size": 1.3, "mean_absolute_difference_in_changes_between_members_as_percent_of_their_mean_size": 8.0}, "RPBE against r²SCAN+rVV10": {"on_each_member's_sign": {"agree": 3, "disagree": 0}, "on_each_pair's_order": {"agree": 0, "disagree": 0, "too_close_to_tell": 3}, "mean_difference": -0.133, "mean_absolute_difference_as_percent_of_the_mean_size": 16.8, "mean_absolute_difference_in_changes_between_members_as_percent_of_their_mean_size": 96.0}}}, {"quantity": "the largest rise on the whole way from the reactants to the products, any desorption included, in eV", "methods_and_checks": ["Plane-wave PAW DFT on slabs in the DFT code, with no zero-point terms. A learned potential proposed the structures, r²SCAN+rVV10 converged them, and any other method is a single point on those. This sort of step hasn't been checked against measurements. Where 17 saddles from the same search were set against experiments, mostly for small molecules on silicon and metals, r²SCAN+rVV10's energy from the gas was off by 0.38 eV on average (70% of their mean size), and too low in 16. In a related check of 14 measured bonds of H, O, Cl and I atoms to metals, r²SCAN+rVV10 overbound by a mean 12% (28% in the four with a halogen), where RPBE erred by 5%. RPBE has no dispersion term, so can put a state that dispersion binds, as it does a large adsorbed molecule, far too high. The methods' agreement is therefore also counted without it."], "members": [{"member": "F", "note": "Its own record lists a doubt.", "r²SCAN+rVV10": 0.94, "rev-vdW-DF2": 0.94, "RPBE": 0.66}, {"member": "Cl", "r²SCAN+rVV10": 0.75, "rev-vdW-DF2": 0.73, "RPBE": 0.67}, {"member": "Br", "r²SCAN+rVV10": 0.69, "rev-vdW-DF2": 0.68, "RPBE": 0.65}], "agreement": {"margin": 0.03, "all methods but RPBE": {"on_each_member's_sign": {"agree": 3, "disagree": 0}, "on_each_pair's_order": {"agree": 3, "disagree": 0}}, "all methods": {"on_each_member's_sign": {"agree": 3, "disagree": 0}, "on_each_pair's_order": {"agree": 0, "disagree": 0, "too_close_to_tell": 3}}, "rev-vdW-DF2 against r²SCAN+rVV10": {"on_each_member's_sign": {"agree": 3, "disagree": 0}, "on_each_pair's_order": {"agree": 3, "disagree": 0}, "mean_difference": -0.01, "mean_absolute_difference_as_percent_of_the_mean_size": 1.3, "mean_absolute_difference_in_changes_between_members_as_percent_of_their_mean_size": 8.0}, "RPBE against r²SCAN+rVV10": {"on_each_member's_sign": {"agree": 3, "disagree": 0}, "on_each_pair's_order": {"agree": 0, "disagree": 0, "too_close_to_tell": 3}, "mean_difference": -0.133, "mean_absolute_difference_as_percent_of_the_mean_size": 16.8, "mean_absolute_difference_in_changes_between_members_as_percent_of_their_mean_size": 96.0}}}, {"quantity": "the saddle's energy from the gas, in eV", "methods_and_checks": ["Plane-wave PAW DFT on slabs in the DFT code, with no zero-point terms. A learned potential proposed the structures, r²SCAN+rVV10 converged them, and any other method is a single point on those. This sort of step hasn't been checked against measurements. Where 17 saddles from the same search were set against experiments, mostly for small molecules on silicon and metals, r²SCAN+rVV10's energy from the gas was off by 0.38 eV on average (70% of their mean size), and too low in 16. In a related check of 14 measured bonds of H, O, Cl and I atoms to metals, r²SCAN+rVV10 overbound by a mean 12% (28% in the four with a halogen), where RPBE erred by 5%. RPBE has no dispersion term, so can put a state that dispersion binds, as it does a large adsorbed molecule, far too high. The methods' agreement is therefore also counted without it."], "members": [{"member": "F", "note": "Its own record lists a doubt.", "r²SCAN+rVV10": -0.4, "rev-vdW-DF2": -0.25, "RPBE": -0.12}, {"member": "Cl", "r²SCAN+rVV10": -0.31, "rev-vdW-DF2": -0.22, "RPBE": 0.19}, {"member": "Br", "r²SCAN+rVV10": -0.36, "rev-vdW-DF2": -0.26, "RPBE": 0.18}], "agreement": {"margin": 0.03, "all methods but RPBE": {"on_each_member's_sign": {"agree": 3, "disagree": 0}, "on_each_pair's_order": {"agree": 1, "disagree": 0, "too_close_to_tell": 2}}, "all methods": {"on_each_member's_sign": {"agree": 1, "disagree": 2}, "on_each_pair's_order": {"agree": 0, "disagree": 0, "too_close_to_tell": 3}}, "rev-vdW-DF2 against r²SCAN+rVV10": {"on_each_member's_sign": {"agree": 3, "disagree": 0}, "on_each_pair's_order": {"agree": 1, "disagree": 0, "too_close_to_tell": 2}, "mean_difference": 0.113, "mean_absolute_difference_as_percent_of_the_mean_size": 31.8, "mean_absolute_difference_in_changes_between_members_as_percent_of_their_mean_size": 66.7}, "RPBE against r²SCAN+rVV10": {"on_each_member's_sign": {"agree": 1, "disagree": 2}, "on_each_pair's_order": {"agree": 2, "disagree": 0, "too_close_to_tell": 1}, "mean_difference": 0.44, "mean_absolute_difference_as_percent_of_the_mean_size": 123.4, "mean_absolute_difference_in_changes_between_members_as_percent_of_their_mean_size": 288.9}}}, {"quantity": "the adsorption energy, in eV", "methods_and_checks": ["Plane-wave PAW DFT on slabs in the DFT code, with no zero-point terms. A learned potential proposed the structures, r²SCAN+rVV10 converged them, and any other method is a single point on those. This sort of step hasn't been checked against measurements. Where 17 saddles from the same search were set against experiments, mostly for small molecules on silicon and metals, r²SCAN+rVV10's energy from the gas was off by 0.38 eV on average (70% of their mean size), and too low in 16. In a related check of 14 measured bonds of H, O, Cl and I atoms to metals, r²SCAN+rVV10 overbound by a mean 12% (28% in the four with a halogen), where RPBE erred by 5%. RPBE has no dispersion term, so can put a state that dispersion binds, as it does a large adsorbed molecule, far too high. The methods' agreement is therefore also counted without it."], "members": [{"member": "F", "note": "Its own record lists a doubt.", "rev-vdW-DF2": -1.19, "RPBE": -0.77}, {"member": "Cl", "r²SCAN+rVV10": -1.05, "rev-vdW-DF2": -0.95, "RPBE": -0.49}, {"member": "Br", "r²SCAN+rVV10": -1.05, "rev-vdW-DF2": -0.95, "RPBE": -0.46}]}, {"quantity": "the reaction energy, in eV", "methods_and_checks": ["Plane-wave PAW DFT on slabs in the DFT code, with no zero-point terms. A learned potential proposed the structures, r²SCAN+rVV10 converged them, and any other method is a single point on those. This sort of step hasn't been checked against measurements. Where 17 saddles from the same search were set against experiments, mostly for small molecules on silicon and metals, r²SCAN+rVV10's energy from the gas was off by 0.38 eV on average (70% of their mean size), and too low in 16. In a related check of 14 measured bonds of H, O, Cl and I atoms to metals, r²SCAN+rVV10 overbound by a mean 12% (28% in the four with a halogen), where RPBE erred by 5%. RPBE has no dispersion term, so can put a state that dispersion binds, as it does a large adsorbed molecule, far too high. The methods' agreement is therefore also counted without it."], "members": [{"member": "F", "note": "Its own record lists a doubt. Its path ends as F (on 1 Zr) + *NH–H.", "r²SCAN+rVV10": -2.22, "rev-vdW-DF2": -1.88, "RPBE": -1.88}, {"member": "Cl", "note": "Its path ends as Cl (on 1 Zr) + *NH–H.", "r²SCAN+rVV10": -2.29, "rev-vdW-DF2": -1.89, "RPBE": -1.81}, {"member": "Br", "note": "Its path ends as Br (on 1 Zr) + *NH–H.", "r²SCAN+rVV10": -2.38, "rev-vdW-DF2": -1.96, "RPBE": -1.85}], "agreement": {"margin": 0.03, "all methods but RPBE": {"on_each_member's_sign": {"agree": 3, "disagree": 0}, "on_each_pair's_order": {"agree": 2, "disagree": 0, "too_close_to_tell": 1}}, "all methods": {"on_each_member's_sign": {"agree": 3, "disagree": 0}, "on_each_pair's_order": {"agree": 1, "disagree": 1, "too_close_to_tell": 1}}, "rev-vdW-DF2 against r²SCAN+rVV10": {"on_each_member's_sign": {"agree": 3, "disagree": 0}, "on_each_pair's_order": {"agree": 2, "disagree": 0, "too_close_to_tell": 1}, "mean_difference": 0.387, "mean_absolute_difference_as_percent_of_the_mean_size": 16.8, "mean_absolute_difference_in_changes_between_members_as_percent_of_their_mean_size": 50.0}, "RPBE against r²SCAN+rVV10": {"on_each_member's_sign": {"agree": 3, "disagree": 0}, "on_each_pair's_order": {"agree": 1, "disagree": 1, "too_close_to_tell": 1}, "mean_difference": 0.45, "mean_absolute_difference_as_percent_of_the_mean_size": 19.6, "mean_absolute_difference_in_changes_between_members_as_percent_of_their_mean_size": 118.7}}}]}